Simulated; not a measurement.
{"material": "amorphous SiO₂/largely crystalline HfO₂ with an oxide layer of 50% Gd and 50% Nb", "family": "dipole layers between amorphous silica and largely crystalline hafnia", "design": {"dopant": "Nb", "codopant": "Gd", "share": 50}, "added_cations_1e14_per_cm2": {"Gd": 3.63, "Nb": 3.63}, "method": "Learned potentials made this structure. NEP89 quenched the two films, and PET-MAD relaxed them, and then, with every mass set to 25 u, melted the middle of the stack at 5000 K, held it at 3200 K for 4.5 ps, cooled it to 1400 K in 9 ps and then to 100 K, and relaxed it. r²SCAN in VASP at 420 eV (PAW, Γ point, dipole correction) then relaxed it for up to 12 steps, towards 0.12 eV/Å. Atoms tagged 0 stayed where the potentials put them, and those tagged 2 moved as one body. A threshold shift is the vacuum step of a blank, which is the same stack with a layer of HfO₂, less this stack's. The learned potential is poor for open 4f shells, so it melted Y in place of Gd, and only the DFT relaxation tells the two apart. There Gd is trivalent, with its 4f electrons held in the core, so their levels are left out of the gap. Our DFT code has no PAW file of Eu, Gd or Yb with 4f in the core, so VASP calculated these cells. The undoped ones are our DFT code's.", "check_against_measurements": "This method missed its check: for six elements, differences between mean shifts were 0.32 V off, where 0.25 was allowed and predicting no change gives 0.44. That supports a large change's direction, and not its size. The other quantities are unchecked. Measured with Gd alone, in other stacks: about −0.35 V from a cap of unknown dose, though +0.11 V without the gate's silicon overlayer (Caraveo-Frescas et al., Applied Physics Letters, 2012). No measured shift was compared for Nb.", "limits": "There is no silicon channel, gate metal or fixed charge, and the layer was put at the interface by hand. The potentials have no explicit long-range electrostatics. PET-MAD's energies favour large dipoles more than r²SCAN's do, so it probably exaggerates differences between layers. The slab's free faces can set its gap. The melt's height is fixed by an assumed volume for each oxide, which the added thickness mostly repeats.", "note": "This is one small glass. Its step scatters from glass to glass by 0.6 to 1.2 V, depending on the layer, so only the mean of many is a prediction. A state's shares are of its weight inside VASP's PAW spheres, and another division would give other shares.", "zero_of_the_shifts": "The blank only adds HfO₂ to HfO₂, which should shift nothing, yet its vacuum step lies 0.26 ± 0.05 V from that of the stack with no layer, for an unknown cause. So the zero of these shifts is unsure by about that much, and those from the blank were mostly more negative than the measured ones. This layer's mean shift is negative from the blank and positive from the stack with no layer, so the calculation doesn't show which way it moves a threshold.", "threshold_shift_of_all_cells_V": {"mean": -0.213, "standard_error": 0.074, "cells": 127, "mean_from_the_stack_with_no_layer": 0.05}, "r2SCAN": {"vacuum_step_hafnia_less_silica_eV": -1.933, "slab_gap_eV": 2.739, "highest_filled_state_shares": {"O": 0.97, "Si": 0.01, "Hf": 0.0, "Gd": 0.02, "Nb": 0.0}, "lowest_empty_state_shares": {"O": 0.16, "Si": 0.01, "Hf": 0.05, "Gd": 0.03, "Nb": 0.75}, "threshold_shift_V": 0.965, "largest_force_left_eV_per_angstrom": 0.128, "dopants": {"Gd": {"effective_coordination_number": 5.18, "oxygen_bond_angstrom": 2.272, "share_of_its_oxygens_on_Si": 0.24, "share_of_its_oxygens_on_Hf": 0.53}, "Nb": {"effective_coordination_number": 4.57, "oxygen_bond_angstrom": 1.936, "share_of_its_oxygens_on_Si": 0.1, "share_of_its_oxygens_on_Hf": 0.7}}, "Si_O_Si_bridges": 46, "oxygens_on_one_Si": 5, "O_O_bonds": 0}, "structure_from_the_learned_potentials": {"cell_angstrom": [10.5, 10.5, 30.0], "elements": "O O O Si O O Si O O Si Si Si O O Si Si O Si O Si O Si Si Si O O Si O Si O O O Si Si O O Si O O Si O O Si O O O O O O O O O O Si O Si Si O O Si O O O O O O O O Si O O O O Hf Hf O O O O O O O O Hf Hf O O Hf O O O Hf O O O O Hf Hf O O O O Hf O Hf O O O Hf O Hf Hf O O O O O Hf Hf Hf O O O Hf Hf O O Hf O Hf O O O Hf O Hf O O O O Hf O Hf O Gd O O O Gd Nb Nb O O Nb O Gd Gd O O O O O O O O O Nb O", "tags": "011011110011110001000010000011011101011110111101000011001110011110001010212112212221211212111111112222111222212212111221122122111222221121122211111111111111111111111111", "positions_angstrom": [[9.99, 1.163, 5.616], [7.03, 1.417, 11.072], [5.515, 8.821, 13.434], [6.334, 0.602, 7.406], [10.268, 8.545, 9.576], [0.32, 9.332, 11.928], [7.961, 5.827, 11.867], [0.917, 9.944, 14.408], [8.33, 4.993, 8.109], [7.31, 4.896, 9.373], [0.248, 2.005, 9.572], [4.539, 8.838, 10.096], [8.261, 9.545, 10.955], [10.405, 3.346, 10.414], [10.016, 8.405, 7.997], [2.273, 7.023, 7.226], [2.165, 5.665, 6.328], [9.852, 9.674, 10.668], [5.89, 4.426, 8.692], [10.462, 2.546, 6.406], [2.137, 4.033, 8.398], [7.879, 7.685, 6.183], [4.16, 3.241, 11.4], [8.198, 4.75, 6.492], [9.816, 9.944, 7.496], [5.176, 10.099, 6.854], [4.969, 8.501, 7.076], [7.59, 0.715, 6.388], [7.161, 2.922, 11.786], [7.114, 6.092, 10.471], [8.616, 7.689, 7.621], [5.618, 3.451, 11.999], [0.146, 4.698, 11.342], [1.525, 9.663, 12.974], [2.608, 6.528, 8.751], [7.699, 3.615, 10.312], [9.007, 10.452, 6.171], [0.374, 4.246, 12.842], [3.719, 4.46, 10.426], [7.038, 10.489, 10.404], [4.11, 1.76, 10.721], [3.49, 7.952, 6.632], [4.169, 7.968, 12.83], [7.646, 7.457, 18.472], [9.942, 0.725, 10.171], [3.851, 1.035, 15.083], [8.546, 9.016, 5.419], [9.494, 5.884, 11.344], [6.987, 0.029, 8.771], [0.841, 7.789, 7.276], [8.214, 6.169, 5.649], [1.482, 3.083, 6.045], [5.696, 9.69, 10.796], [6.204, 7.383, 13.947], [6.249, 7.796, 6.338], [5.566, 3.624, 7.294], [2.506, 5.119, 9.567], [7.42, 6.884, 13.008], [1.779, 1.533, 9.803], [2.477, 4.132, 6.813], [10.492, 2.224, 7.988], [7.881, 4.368, 12.614], [3.251, 9.84, 9.96], [2.349, 0.416, 12.237], [4.721, 6.638, 13.686], [5.664, 2.043, 7.606], [4.088, 3.887, 6.665], [4.992, 8.235, 8.665], [2.857, 0.743, 10.685], [6.736, 4.058, 6.245], [1.376, 5.453, 10.64], [9.41, 3.754, 6.062], [3.547, 0.464, 22.567], [8.92, 0.518, 20.305], [2.134, 5.721, 23.052], [6.72, 2.468, 16.726], [2.408, 9.173, 20.938], [8.755, 2.222, 24.531], [8.757, 9.218, 24.532], [2.41, 5.672, 20.837], [1.019, 0.471, 22.766], [6.27, 3.972, 22.767], [0.697, 9.222, 24.578], [6.202, 5.753, 18.951], [10.051, 0.47, 24.159], [7.605, 2.136, 13.313], [1.931, 1.645, 17.064], [2.135, 9.221, 23.052], [0.082, 7.272, 19.159], [8.756, 5.722, 24.534], [5.166, 7.612, 18.638], [8.815, 3.813, 20.463], [7.609, 2.232, 20.949], [5.01, 9.171, 20.945], [7.817, 5.778, 20.736], [10.493, 4.762, 19.846], [4.014, 7.582, 20.541], [6.085, 2.0, 18.739], [8.798, 7.465, 22.574], [3.505, 9.219, 24.525], [8.799, 0.466, 22.575], [0.696, 2.222, 24.579], [3.69, 4.087, 17.259], [5.014, 5.785, 20.576], [1.212, 9.175, 19.25], [6.271, 0.473, 22.766], [3.545, 3.968, 22.568], [1.017, 3.971, 22.764], [4.798, 7.471, 24.153], [4.379, 2.21, 17.47], [7.387, 9.222, 23.059], [2.133, 2.222, 23.051], [7.675, 9.269, 20.842], [5.944, 2.221, 24.58], [4.967, 2.096, 20.564], [4.762, 9.148, 16.535], [0.049, 0.286, 18.625], [4.798, 0.47, 24.152], [10.051, 3.97, 24.158], [1.208, 2.03, 19.095], [2.394, 2.265, 20.927], [1.02, 7.47, 22.765], [6.272, 7.472, 22.768], [3.821, 3.802, 20.544], [4.798, 3.971, 24.152], [5.945, 5.72, 24.581], [5.176, 3.954, 18.958], [3.572, 0.371, 17.179], [7.738, 4.082, 18.686], [7.385, 2.222, 23.058], [3.503, 2.219, 24.522], [3.505, 5.722, 24.523], [0.698, 5.72, 24.578], [10.05, 7.47, 24.158], [5.14, 0.202, 18.69], [8.756, 7.702, 20.341], [3.547, 7.467, 22.567], [4.924, 5.648, 17.16], [10.114, 9.261, 20.538], [8.796, 3.969, 22.575], [7.386, 5.722, 23.06], [5.945, 9.223, 24.58], [4.015, 0.303, 20.566], [2.484, 3.814, 18.955], [9.433, 3.281, 14.015], [4.197, 7.715, 11.231], [2.695, 8.495, 13.215], [8.94, 1.638, 15.693], [6.845, 1.117, 15.073], [1.364, 5.794, 19.182], [8.596, 3.076, 17.085], [3.132, 3.109, 12.667], [2.594, 7.513, 19.05], [2.721, 2.382, 14.349], [10.26, 2.895, 17.884], [3.4, 7.444, 17.03], [0.345, 0.5, 16.17], [10.148, 2.168, 20.476], [7.402, 9.888, 16.507], [2.065, 5.636, 17.377], [3.214, 3.844, 15.351], [6.656, 7.412, 15.52], [0.91, 2.147, 14.584], [2.59, 0.387, 19.125], [8.853, 4.354, 15.849], [7.937, 1.163, 18.682], [6.496, 8.468, 17.115], [2.013, 9.305, 17.18]]}, "structure_after_r2SCAN": {"cell_angstrom": [10.5, 10.5, 30.0], "elements": "O O O Si O O Si O O Si Si Si O O Si Si O Si O Si O Si Si Si O O Si O Si O O O Si Si O O Si O O Si O O Si O O O O O O O O O O Si O Si Si O O Si O O O O O O O O Si O O O O Hf Hf O O O O O O O O Hf Hf O O Hf O O O Hf O O O O Hf Hf O O O O Hf O Hf O O O Hf O Hf Hf O O O O O Hf Hf Hf O O O Hf Hf O O Hf O Hf O O O Hf O Hf O O O O Hf O Hf O Gd O O O Gd Nb Nb O O Nb O Gd Gd O O O O O O O O O Nb O", "tags": "011011110011110001000010000011011101011110111101000011001110011110001010212112212221211212111111112222111222212212111221122122111222221121122211111111111111111111111111", "positions_angstrom": [[9.99, 1.163, 5.616], [6.965, 1.441, 11.026], [5.418, 8.836, 13.37], [6.334, 0.602, 7.406], [10.232, 8.55, 9.579], [0.289, 9.351, 11.9], [7.935, 5.889, 11.828], [0.928, 9.944, 14.356], [8.33, 4.993, 8.109], [7.31, 4.896, 9.373], [0.217, 2.018, 9.575], [4.509, 8.846, 10.067], [8.223, 9.57, 10.977], [10.391, 3.354, 10.44], [10.016, 8.405, 7.997], [2.273, 7.023, 7.226], [2.165, 5.665, 6.328], [9.809, 9.69, 10.654], [5.89, 4.426, 8.692], [10.462, 2.546, 6.406], [2.137, 4.033, 8.398], [7.879, 7.685, 6.183], [4.132, 3.246, 11.316], [8.198, 4.75, 6.492], [9.816, 9.944, 7.496], [5.176, 10.099, 6.854], [4.969, 8.501, 7.076], [7.59, 0.715, 6.388], [7.107, 2.944, 11.743], [7.096, 6.118, 10.431], [8.616, 7.689, 7.621], [5.564, 3.462, 11.966], [0.14, 4.735, 11.329], [1.515, 9.647, 12.92], [2.608, 6.528, 8.751], [7.705, 3.62, 10.304], [9.007, 10.452, 6.171], [0.39, 4.348, 12.845], [3.734, 4.495, 10.38], [6.998, 10.498, 10.399], [4.098, 1.767, 10.639], [3.49, 7.952, 6.632], [4.109, 7.934, 12.769], [7.481, 7.61, 18.35], [9.894, 0.74, 10.158], [3.808, 1.218, 14.994], [8.546, 9.016, 5.419], [9.474, 5.91, 11.323], [6.987, 0.029, 8.771], [0.841, 7.789, 7.276], [8.214, 6.169, 5.649], [1.482, 3.083, 6.045], [5.652, 9.702, 10.792], [6.155, 7.42, 13.87], [6.249, 7.796, 6.338], [5.566, 3.624, 7.294], [2.498, 5.128, 9.551], [7.401, 6.971, 12.948], [1.739, 1.533, 9.812], [2.477, 4.132, 6.813], [10.492, 2.224, 7.988], [7.788, 4.442, 12.576], [3.231, 9.849, 9.883], [2.384, 0.371, 12.192], [4.709, 6.613, 13.597], [5.664, 2.043, 7.606], [4.088, 3.887, 6.665], [4.992, 8.235, 8.665], [2.85, 0.738, 10.635], [6.736, 4.058, 6.245], [1.366, 5.465, 10.614], [9.41, 3.754, 6.062], [3.325, 0.676, 22.345], [8.743, 0.728, 20.106], [1.913, 5.933, 22.83], [6.467, 2.637, 16.584], [2.219, 9.368, 20.733], [8.533, 2.435, 24.31], [8.535, 9.43, 24.311], [2.193, 5.897, 20.642], [0.798, 0.684, 22.545], [6.049, 4.185, 22.545], [0.476, 9.434, 24.357], [6.006, 5.949, 18.831], [9.829, 0.683, 23.937], [7.549, 2.181, 13.234], [1.725, 1.812, 16.874], [1.914, 9.433, 22.83], [-0.12, 7.541, 18.921], [8.534, 5.935, 24.312], [5.0, 7.81, 18.508], [8.616, 4.013, 20.271], [7.385, 2.438, 20.74], [4.804, 9.379, 20.764], [7.561, 5.985, 20.568], [10.225, 5.07, 19.725], [3.816, 7.791, 20.331], [5.888, 2.244, 18.602], [8.577, 7.678, 22.352], [3.284, 9.431, 24.303], [8.577, 0.679, 22.354], [0.475, 2.434, 24.358], [3.483, 4.303, 17.085], [4.774, 5.982, 20.411], [1.028, 9.381, 19.079], [6.05, 0.686, 22.544], [3.324, 4.18, 22.347], [0.796, 4.183, 22.542], [4.577, 7.683, 23.932], [4.127, 2.431, 17.392], [7.165, 9.434, 22.838], [1.912, 2.434, 22.829], [7.496, 9.475, 20.624], [5.723, 2.434, 24.358], [4.739, 2.322, 20.395], [4.61, 9.371, 16.402], [-0.139, 0.506, 18.498], [4.576, 0.682, 23.93], [9.829, 4.183, 23.936], [1.017, 2.238, 18.917], [2.171, 2.491, 20.727], [0.798, 7.683, 22.544], [6.05, 7.685, 22.546], [3.608, 4.021, 20.344], [4.577, 4.183, 23.931], [5.724, 5.933, 24.359], [4.975, 4.178, 18.79], [3.404, 0.589, 17.043], [7.502, 4.288, 18.544], [7.164, 2.434, 22.836], [3.282, 2.432, 24.3], [3.284, 5.935, 24.302], [0.477, 5.932, 24.356], [9.829, 7.682, 23.936], [4.979, 0.431, 18.532], [8.58, 7.906, 20.161], [3.326, 7.679, 22.345], [4.698, 5.858, 17.012], [9.93, 9.466, 20.366], [8.574, 4.182, 22.354], [7.164, 5.934, 22.838], [5.723, 9.436, 24.358], [3.836, 0.513, 20.374], [2.265, 4.036, 18.771], [9.345, 3.38, 13.945], [4.138, 7.708, 11.172], [2.636, 8.435, 13.185], [8.763, 1.779, 15.628], [6.598, 1.217, 14.955], [1.147, 6.017, 18.965], [8.392, 3.227, 16.961], [3.039, 3.114, 12.526], [2.41, 7.716, 18.824], [2.561, 2.482, 14.23], [10.089, 3.182, 17.786], [3.171, 7.655, 16.738], [0.154, 0.542, 16.028], [9.944, 2.385, 20.3], [7.307, 10.044, 16.388], [1.841, 5.822, 17.147], [2.986, 4.009, 15.2], [6.561, 7.5, 15.445], [0.742, 2.114, 14.4], [2.405, 0.601, 18.958], [8.622, 4.526, 15.706], [7.774, 1.432, 18.497], [6.346, 8.631, 17.0], [1.836, 9.526, 17.047]]}, "run_times": ["melt and quench of 2 cells with the learned potential PET-MAD, 64 runs (168 atoms): 2,176 to 6,065 s each on 4 vCPUs (AMD EPYC, Intel Xeon).", "r²SCAN relaxation in VASP, 128 runs (168 atoms): 936 to 8,833 s each on 16 vCPUs (AMD EPYC, Intel Xeon).", "HSE06 single point in VASP, 4 runs (168 atoms): 1,689 to 2,091 s each on 16 vCPUs (AMD EPYC)."]}